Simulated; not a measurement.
{"formula": "IrPtZnAl", "space_group": "P4mm", "property": "Mössbauer parameters", "of": {"nucleus": "193Ir"}, "method": {"name": "r²SCAN", "program": "dft", "known_error": "These runs use's own PAW data, which differ from the ground state's."}, "notes": ["Spin–orbit coupling is left out, which can move the gradients at and beside Ir and Pt. In our tests it moved some heavy elements' by next to nothing, and Bi's in Bi₂Se₃ by over half."], "structure": {"cell": {"a": 3.049, "c": 5.933}, "sites": [["Ir", "1a", 0, 0, 0], ["Pt", "1a", 0, 0, 0.489], ["Zn", "1b", 0.5, 0.5, 0.747], ["Al", "1b", 0.5, 0.5, 0.2366]], "relaxed_in": "r²SCAN", "starting_structure": "a calculated one from the Alexandria database"}, "values": {"sites": {"Ir": {"isomer_shift_mm_per_s": -0.88, "quadrupole_splitting_mm_per_s": -0.19, "Vzz_1e21_V_per_m2": -1.26, "asymmetry": 0, "Vzz_axis": "along c"}}}, "ground_state": {"method": "r²SCAN", "program": "dft", "energy_above_hull_meV_per_atom": 61, "magnetic_order": "none"}, "notes_on_the_results": {"notes": ["The parameters are for atoms at rest. Velocities are for the γ ray of 73 keV. The splitting has the sign of eQVzz, for the ground level's tabulated quadrupole moment Q of +751 mb (Stone, IAEA, INDC(NDS)-0833, 2021).", "At Ir, a coarser mesh of k-points changes the quadrupole splitting by 0.02 mm/s.", "By Löwdin's projections in the DFT code, Ir's d orbitals hold 8.34 electrons, and dxy + dx²−y² − (dxz + dyz)/2 − dz² is −0.05, with z along the axis of Vzz. These counts move charge from anions to cations, so they compare only between sites with like neighbours, and to about 0.03 electron. A positive imbalance makes Vzz more positive, but uneven p orbitals, which aren't counted, often outweigh it.", "The isomer shift is against Ir metal, from the density at the nucleus by a straight line that is fitted to the measured shifts of 7 sites. So few sites make the known error itself unsure, and five of them are complex ions, which we calculated in salts of our own choice."]}, "run_times": {"this_property": ["r²SCAN single point with electric field gradients (4 atoms, 17,576 k-points): 61 s on 4 vCPUs (Intel Xeon).", "r²SCAN single point with electric field gradients on a coarser k-mesh as a check (4 atoms, 7,056 k-points): 34 s on 4 vCPUs (Intel Xeon).", "r²SCAN single point (4 atoms, 3,872 k-points): 48 s on 4 vCPUs (Intel Xeon).", "Together these used 9.5 vCPU-minutes."]}}